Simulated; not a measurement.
{"formula": "Na4Au2BiAs", "space_group": "Amm2", "property": "effective masses", "method": {"name": "r²SCAN without spin–orbit coupling or phonons, as the bare bands' conductivity masses, averaged over each edge's carriers at 300 K", "program": "The DFT code and BoltzTraP2 26.3.1", "known_error": "Without spin–orbit coupling, masses in compounds of Tl, Pb, Bi, Po or At can be far off, and in our tests on two lead chalcogenides were about four times the measured ones or more."}, "notes": ["A carrier's mass is the harmonic mean over directions.", "The distance to the next band is the least at one k-point, among the states within 0.1 eV of the edge.", "Spin–orbit coupling on its heavy atoms can change the masses markedly.", "Coordinates of k are in the reciprocal axes of the conventional cell.", "The remaining notes are on the crystal's structure and ground state.", "The ground state's two gaps alone don't show whether spin–orbit coupling has inverted the bands.", "Without spin–orbit coupling, the gap in r²SCAN of a compound of Pb, Bi or Po can be far wider than the real one, as it is in PbTe and Bi₂Te₃.", "With spin–orbit coupling a gap in r²SCAN is usually too narrow, unless the bands are inverted, so it needn't be nearer the real one than the gap without."], "caution": "Some of these results are doubtful; see the notes after them.", "structure": {"cell": {"a": 5.787, "b": 9.127, "c": 7.46}, "sites": [["Na", "4d", 0, 0.1744, 0], ["Na", "4e", 0.5, 0.1868, 0.315], ["Au", "4c", 0.2502, 0, 0.688], ["Bi", "2a", 0, 0, 0.3711], ["As", "2b", 0.5, 0, 0.9632]], "relaxed_in": "r²SCAN", "starting_structure": "a calculated one from the Open Quantum Materials Database"}, "values": {"electron_mass_mₑ": 0.2, "electron_masses_by_direction_mₑ": {"along a": 0.088, "along b": 0.42, "along c": 0.86}, "electron_density_of_states_mass_mₑ": 0.41, "effective_density_of_conduction_states_at_300_K_per_cm3": 6.5e+18, "conduction_bottom_at": "zone-boundary point k = (0, 1, 0)", "distance_to_the_next_conduction_band_eV": 0.23, "hole_mass_mₑ": 0.28, "hole_masses_by_direction_mₑ": {"along a": 0.1, "along c": 1.2, "along b": 7.7}, "hole_density_of_states_mass_mₑ": 1.5, "effective_density_of_valence_states_at_300_K_per_cm3": 4.7e+19, "valence_top_at": "near k = (0, 0, 0.56)", "distance_to_the_next_valence_band_eV": 0.14}, "ground_state": {"method": "r²SCAN", "program": "dft", "energy_above_hull_meV_per_atom": 11, "magnetic_order": "none"}, "notes_on_the_results": {"notes": ["Spin–orbit coupling may invert these bands, which would make these masses false."]}, "run_times": {"this_property": ["r²SCAN single point with band energies, 2 runs (8 atoms, 144 k-points): 24 s (bands at 1 k-point) and 39 s (bands at 58 k-points) on 4 vCPUs (Intel Xeon).", "r²SCAN single point with band energies, 5 runs (8 atoms, 144 k-points): from 11 s (bands at 253 k-points) to 40 s (bands at 320 k-points) on 16 vCPUs, summing to 2.1 min.", "BoltzTraP2, band interpolation and Boltzmann transport (8 atoms, 4 bands, 791 irreducible k-points): 23 s on 4 vCPUs (Intel Xeon).", "Together these used 40 vCPU-minutes."]}}